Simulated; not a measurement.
{"property": "energy of a planar fault", "host": "BAs", "host_structure": "zinc-blende", "fault": "intrinsic stacking fault on (1 1 1)", "condition": "2×10²⁰ free electrons per cm³", "series": ["The intrinsic stacking fault on (1 1 1) in zinc-blende BAs, by free carriers"], "definition": "The energy is the excess over the perfect crystal, for each unit of the fault's area. The carriers have a uniform background of opposite charge in place of dopants, in the neutral crystal's lattice. The smearing weakens their binding, and a deep level can draw only on the carriers of this short cell.", "method": "r²SCAN, with plane waves and PAW, in a periodic cell of 34 atoms with no vacuum, and one fault in its 47 Å. The stacking defines the structure, so none was searched for. The atoms and the cell relaxed along the normal, keeping the threefold symmetry. The plane waves faded out smoothly about a cutoff of 390 eV, with Gaussian smearing of 0.1 eV, and energies are taken to zero width. It was relaxed on 15×15×1 k-points, and its energy is on 30×30×2. The DFT code's search for lower electronic states ran on each final structure, and included magnetic ones. HSE06, PBEsol and LDA repeated it as single points on r²SCAN's structures, at 300, 300 and 300 eV. The structures were scaled by 0.997 for PBEsol and 0.989 for LDA, which brings the pure host to that functional's own volume. HSE06 took the coarser mesh, and its energies add r²SCAN's change from that to the finer one. There is no spin–orbit coupling, and no vibration or temperature. Neighbours are listed out to 2.53 Å, or to 1.22 times the nearest one's distance if that is more.", "known_errors": "Against measured intrinsic, I2 and single Shockley faults in 20 semiconductors, the median error was 10% (6 mJ/m²) in r²SCAN, 11% in HSE06, 18% in PBEsol and 29% in LDA. r²SCAN missed by a factor of 1.7 to 4.6 in ZnO, where it was low, and in GaN, InN, BeO, ZnS and ZnSe, where it was high. Other stackings' energies weren't checked. Cells half as long again moved 14 faults' energies by 1.2 mJ/m² (0.5%) on average, and at most by 9 (2.5%). The effect of strain or of carriers hasn't been checked against measurements.", "fault_energy_mJ_per_m2": {"r2SCAN": 62.8, "HSE06": 58.3, "PBEsol": 34.7, "LDA": 35.0}, "agreement": "The methods agree on the sign. They span 28.1, or 59% of their mean size.", "at_the_fault_r2SCAN": {"energy_for_each_cell_of_the_plane_meV": 38.9, "area_of_that_cell_ang2": 9.91, "on_the_coarser_mesh_mJ_per_m2": 62.0, "expansion_along_the_normal_ang": 0.042, "layers_by_cubic_or_hexagonal_stacking": "cccccccchhccccccc", "nearest_inequivalent_atoms": [{"element": "B", "height_ang": -5.2, "stacking": "cubic", "neighbours_ang": "4 As at 2.071", "bader_charge_e": 0.21}, {"element": "As", "height_ang": -3.13, "stacking": "cubic", "neighbours_ang": "4 B at 2.071", "bader_charge_e": -0.21}, {"element": "B", "height_ang": -2.44, "stacking": "hexagonal", "neighbours_ang": "3 As at 2.072, 1 As at 2.091", "bader_charge_e": 0.2}, {"element": "As", "height_ang": -0.35, "stacking": "hexagonal", "neighbours_ang": "3 B at 2.074, 1 B at 2.091", "bader_charge_e": -0.21}, {"element": "B", "height_ang": 0.35, "stacking": "hexagonal", "neighbours_ang": "3 As at 2.074, 1 As at 2.089", "bader_charge_e": 0.2}, {"element": "As", "height_ang": 2.44, "stacking": "hexagonal", "neighbours_ang": "3 B at 2.074, 1 B at 2.089", "bader_charge_e": -0.21}, {"element": "B", "height_ang": 3.13, "stacking": "cubic", "neighbours_ang": "1 As at 2.069, 3 As at 2.074", "bader_charge_e": 0.21}, {"element": "As", "height_ang": 5.2, "stacking": "cubic", "neighbours_ang": "4 B at 2.071", "bader_charge_e": -0.21}]}, "perfect_crystal_r2SCAN": {"space_group": "F-43m (216)", "unstrained_cell_to_which_the_indices_refer": {"a_ang": 4.785, "b_ang": 4.785, "c_ang": 4.785, "alpha": 90.0, "beta": 90.0, "gamma": 90.0}, "bulk_modulus_at_fixed_shape_and_sites_GPa": 141, "unstrained_gap_eV": 1.38, "atoms": [{"element": "As", "neighbours_ang": "4 B at 2.072", "bader_charge_e": -0.21}, {"element": "B", "neighbours_ang": "4 As at 2.072", "bader_charge_e": 0.21}]}, "structure_r2SCAN": {"space_group": "P3m1 (156)", "cell_ang": [[3.383, 0.0, 0.0], [1.692, 2.93, 0.0], [0.0, 0.0, 47.003]], "atoms_ang": ["B 0.000 0.000 -0.020", "As 0.000 0.000 2.052", "B 3.383 1.953 2.742", "As 3.383 1.953 4.814", "B 1.692 0.977 5.505", "As 1.692 0.977 7.576", "B 0.000 0.000 8.267", "As 0.000 0.000 10.339", "B 3.383 1.953 11.029", "As 3.383 1.953 13.101", "B 1.692 0.977 13.791", "As 1.692 0.977 15.863", "B 0.000 0.000 16.554", "As 0.000 0.000 18.625", "B 3.383 1.953 19.315", "As 3.383 1.953 21.386", "B 1.692 0.977 22.078", "As 1.692 0.977 24.169", "B 3.383 1.953 24.867", "As 3.383 1.953 26.956", "B 1.692 0.977 27.651", "As 1.692 0.977 29.720", "B 0.000 0.000 30.410", "As 0.000 0.000 32.481", "B 3.383 1.953 33.172", "As 3.383 1.953 35.243", "B 1.692 0.977 35.934", "As 1.692 0.977 38.006", "B 0.000 0.000 38.696", "As 0.000 0.000 40.768", "B 3.383 1.953 41.458", "As 3.383 1.953 43.530", "B 1.692 0.977 44.220", "As 1.692 0.977 46.292"]}, "run_times": ["r²SCAN relaxation of the perfect crystal, in the DFT code (2 atoms): 7 s on 8 vCPUs (AMD EPYC).", "r²SCAN relaxation of a fault, with single points of it and of the perfect crystal, in the DFT code (34 atoms): 563 s on 16 vCPUs (Intel Xeon 6975P-C).", "HSE06 single points on r²SCAN's structures, in the DFT code (34 atoms): 1,063 s on 16 vCPUs (AMD EPYC 9755).", "PBEsol search for the perfect crystal's volume, in the DFT code (2 atoms): 7 s on 8 vCPUs (AMD EPYC).", "PBEsol single points on r²SCAN's structures, in the DFT code (34 atoms): 278 s on 16 vCPUs (Intel Xeon 6975P-C).", "LDA search for the perfect crystal's volume, in the DFT code (2 atoms): 5 s on 8 vCPUs (Intel Xeon).", "LDA single points on r²SCAN's structures, in the DFT code (34 atoms): 302 s on 16 vCPUs (Intel Xeon 6975P-C)."]}